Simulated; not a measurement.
{"formula": "FeNb2O6", "space_group": "P2_1/c", "property": "magnetic ground state among collinear orders", "method": {"name": "r²SCAN+U (U = 2.5 eV on Fe)", "program": "dft", "known_error": "On oxides and halides with a U in our tests, it told rightly whether a magnet has a net moment or is an antiferromagnet in 158 of 184, missed measured ordered moments by 0.3 μB on average, and gave an order to 10 of 11 that really have none. Its competing phases and elements may have used any of our builds. Put on one zero, their energies agreed within 0.13 meV per atom in nine of ten, but about one magnetic run in fifty ended in another state."}, "notes": ["The moments are spins alone, and a site's is that within a sphere whose radius is about 0.4 of its atom's shortest bond.", "A label such as O1 counts that element's sites, in the structure's order.", "In our tests on oxides, the gap in r²SCAN with a U missed measured ones by 0.5 eV on average, and was about as often too wide as too narrow.", "With a U, an order of the d orbitals can distort a crystal far more than it really does."], "caution": "Some of these results are doubtful; see the notes after them.", "values": {"magnetic_order": "antiferromagnetic", "kind_of_order_is_decided_in_this_method": false, "net_moment_μB_per_formula_unit": 0.0, "site_moments_μB": {"Fe": [3.42, -3.42], "O1": [0.05, -0.05], "O3": [0.05, -0.05], "O4": [0.04, -0.04]}, "list_of_orders": [{"order": "spins opposed in none of the Fe–Fe pairs at 3.18 Å, all at 4.74 Å and half at 7.90 Å", "energy_meV_per_magnetic_atom": -0.1}, {"order": "the ground state's order (spins opposed in none of the Fe–Fe pairs at 3.18 Å, none at 4.74 Å and all at 7.90 Å)", "energy_meV_per_magnetic_atom": -0.1}, {"order": "spins opposed in none of the Fe–Fe pairs at 3.18 Å, none at 4.74 Å and half at 7.90 Å", "energy_meV_per_magnetic_atom": -0.1}, {"order": "parallel spins", "energy_meV_per_magnetic_atom": 0}, {"order": "spins opposed in all of the Fe–Fe pairs at 3.18 Å, none at 4.74 Å and half at 7.90 Å", "energy_meV_per_magnetic_atom": 5.4}]}, "structure": {"cell": {"a": 5.723, "b": 5.254, "c": 15.717, "beta": 109.81}, "sites": [["Fe", "4e", 0.1561, 0.2383, 0.0004], ["Nb", "4e", 0.159, 0.5465, 0.8345], ["Nb", "4e", 0.4952, 0.5433, 0.6642], ["O", "4e", 0.0124, 0.6092, 0.9168], ["O", "4e", 0.1155, 0.6303, 0.2597], ["O", "4e", 0.1948, 0.6089, 0.5826], ["O", "4e", 0.2983, 0.2286, 0.8987], ["O", "4e", 0.4012, 0.1301, 0.2599], ["O", "4e", 0.4803, 0.7287, 0.8971]], "relaxed_in": "r²SCAN+U (U = 2.5 eV on Fe)", "starting_structure": "a calculated one from the Materials Project"}, "ground_state": {"method": "r²SCAN+U", "program": "dft", "energy_above_hull_meV_per_atom": 49}, "notes_on_the_results": {"notes": ["By their coarse meshes of k-points, the list's energies can be several meV off.", "The crystal's relaxation began in space group P2/c with 36 atoms in the primitive cell, and didn't keep that symmetry.", "The crystal lies 49 meV per atom above another structure of this formula, a measured one (COD 1008356) in space group Pbcn.", "The magnetic order is undecided, since the lowest states are too close to rank with confidence. One of them has a net moment of 4.0 μB per formula unit, and the values are for another. Spins are parallel out to 7.77 Å, and opposed in all of the Fe–Fe pairs at 7.86 Å and in 2/3 at 7.91 Å. The spins form alternating (001) layers, 7.4 Å apart.", "This is the lowest state found from 13 collinear starts. The list's distances and energies, per Fe, are from rougher runs with fewer k-points, on the structure to which parallel spins first relaxed. With the two compared states relaxed and with the full k-points, this state lies 0.1 meV per Fe below parallel spins. In the rougher runs, an opposed order at +1.3 meV per Fe has a gap in r²SCAN+U that is 0.05 eV wider than parallel spins'. The list leaves out further states, from +1.3 up.", "Parallel spins gain 12.6 meV per Fe by a distortion that changes the crystal's symmetry, to which an opposed order led, and the comparison allows for that.", "The electrons with a U may settle in several states, and this is the lowest that a search found in this cell. The orbitals with a U have less symmetry than the starting structure, and the atoms were free to follow."]}}